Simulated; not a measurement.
{"formula": "Y4SnSb3", "space_group": "Pm-3m", "property": "electric field gradients and quadrupole couplings", "method": {"name": "r²SCAN+rVV10", "program": "dft", "known_error": "In our tests on 74 crystals, 83 quadrupole couplings of various elements lay typically 10% from the measured ones, and within 25% four times in five, though small ones can be far off."}, "notes": ["The gradients are for atoms at rest. Vzz is the tensor's principal value of largest size. A coupling is the size of eQVzz/h, for the isotope's tabulated quadrupole moment Q (Stone, IAEA, INDC(NDS)-0833, 2021). A site's number counts its element's sites in the structure's order.", "Spin–orbit coupling is left out, which can move the gradients at and beside Sn and Sb. In our tests it moved some heavy elements' by next to nothing, and Bi's in Bi₂Se₃ by over half."], "caution": "Some of these results are doubtful; see the notes after them.", "values": {"sites": {"Y1": {"Vzz_1e21_V_per_m2": 0.0}, "Y2": {"Vzz_1e21_V_per_m2": -0.11, "asymmetry": 0.0}, "Sn": {"Vzz_1e21_V_per_m2": 0.0}, "Sb": {"Vzz_1e21_V_per_m2": -1.77, "asymmetry": 0.0, "Vzz_axis": "along ⟨100⟩ (towards a neighbouring Y)", "isotope": "121Sb", "quadrupole_coupling_size_MHz": 23.2, "highest_NQR_line_MHz": 6.97}}}, "structure": {"cell": {"a": 6.187}, "sites": [["Y", "1a", 0, 0, 0], ["Y", "3c", 0, 0.5, 0.5], ["Sn", "1b", 0.5, 0.5, 0.5], ["Sb", "3d", 0.5, 0, 0]], "relaxed_in": "r²SCAN+rVV10", "starting_structure": "a calculated one from the Alexandria database"}, "ground_state": {"method": "r²SCAN+rVV10", "program": "dft", "energy_above_hull_meV_per_atom": 65, "magnetic_order": "none"}, "notes_on_the_results": {"notes": ["Among the atoms of Sb, Vzz lies along 3 different directions.", "By Löwdin's projections, Sb's p orbital along the axis of Vzz holds 1.34 electrons, and the two across it 1.32 each on average. These counts move charge from anions to cations, so they compare only between sites with like neighbours, and to about 0.03 electron. In our tests an imbalance of under 0.2 electron followed the gradient poorly.", "At Y2, a coarser mesh of k-points may change the gradient by up to a quarter, or by 0.04 × 10²¹ V/m² where it is small."]}, "run_times": {"this_property": ["r²SCAN+rVV10 single point with electric field gradients (8 atoms, 13×13×13 k-mesh): 9 s on 16 vCPUs (Intel Xeon).", "r²SCAN+rVV10 single point with electric field gradients (8 atoms, 864 k-points): 16 s on 4 vCPUs (AMD EPYC).", "r²SCAN+rVV10 single point (8 atoms, 500 k-points): 12 s on 4 vCPUs (Intel Xeon).", "Together these used 4.3 vCPU-minutes."]}}